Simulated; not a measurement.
{"formula": "Hf3CBi", "space_group": "Cmcm", "property": "optical response and colour of a metal", "method": {"name": "r²SCAN", "program": "dft", "known_error": "In our tests on 21 metals, its reflectance near 633 nm missed the measured one by 4 percentage points in the median, but by 19 to 28 in copper, TiN and AuAl₂, and in an earlier test by 38 in VN."}, "notes": ["The spectrum is that of independent particles, without local fields or spin–orbit coupling. The free electrons' damping isn't calculated, but taken as 0.1 eV. The transitions between bands are smeared by 0.1 eV, and their lifetimes, which would smooth peaks and dips, are left out.", "A reflectance is a flat surface's at normal incidence, and the colour is that of its mirror reflection in daylight. They and ε are means over polarisations. The film is free-standing and has that mean ε, and the sunlight is AM1.5G. The sphere is far smaller than the wavelength, and a value for a range is a mean over photon energy. The dip is the lowest clear local minimum from 390 to 750 nm, and its place is only rough.", "The lowest plasmon is taken as the first energy at which ε₁ rises through zero with an ε₂ under 2, or under 5 if that zero is sharp. The strongest peak of energy loss can lie far higher. Over 8 eV ε₁ often grazes zero, so the plasmon can be many eV wide, and another zero could have counted. Its energy hasn't been tested against measurement."], "structure": {"cell": {"a": 3.5, "b": 12.155, "c": 8.844}, "sites": [["Hf", "4c", 0, 0.0435, 0.25], ["Hf", "8f", 0, 0.3826, 0.0505], ["C", "4a", 0, 0, 0], ["Bi", "4c", 0, 0.7428, 0.25]], "relaxed_in": "r²SCAN", "starting_structure": "a calculated one, made by putting other elements into a structure from the Materials Project or the Crystallography Open Database and relaxing it with the learned potential PET-OMat"}, "values": {"unscreened_plasma_energy_of_free_electrons_eV": 3.24, "least_unscreened_plasma_energy_over_polarisations_eV": 2.68, "polarisation_of_plasmon_and_onset": "along a", "lowest_plasmon_eV": 18.31, "interband_onset_eV": null, "reflectance_percent": {"450 nm": 40, "550 nm": 44, "633 nm": 49, "650 nm": 49}, "permittivity_at_633_nm": {"ε1": 2.2, "ε2": 17}, "dip_in_reflectance": {"wavelength_nm": 410, "reflectance_percent": 38}, "interband_ε2": {"0.5 eV": 45, "0.75 eV": 46, "1 eV": 34, "1.25 eV": 25, "1.5 eV": 20, "2 eV": 16, "3 eV": 10, "5 eV": 12}, "colour_CIELAB": {"L*": 73, "a*": 3, "b*": 6, "C*": 7}, "sunlight_absorbed_by_an_opaque_piece_percent": 48, "daylight_through_a_10_nm_film_percent": 33, "width_of_hyperbolic_range_eV": 0.0, "absorption_of_a_small_sphere_in_water_um2_per_um3": {"400 to 700 nm": 16, "700 to 1350 nm": 6.1}, "mean_interband_ε2_from_800_to_2500_nm": 34}, "ground_state": {"method": "r²SCAN", "program": "dft", "energy_above_hull_meV_per_atom": 0, "magnetic_order": "none"}, "notes_on_the_results": {"notes": ["The free electrons' plasma energy is 3.24 eV (3.8 along a, 2.7 along b and 3.2 along c). The plasmon is given for light polarised along a, where the crystal conducts best. That polarisation's ε₁ first rises through zero at 1.99 eV, but with an ε₂ of 13 that is too damped to count as a plasmon. The lowest zero that is sharp, or has little loss, is the plasmon at 18.31 eV.", "Up to 8 eV, the mean ε₂ of the transitions between bands has a local peak of 14 at 3.7 eV. For light polarised along a, the ε₂ of the transitions between bands is already over 1 at 0.3 eV, the lowest energy that is looked at, so no onset is given. A clear window, in which it stays under 1 just above the plasmon, is looked for only where the plasmon lies under 5 eV.", "At 633 nm, by axis, ε is −0.21 + 13i along a, 3.0 + 19i along b and 3.7 + 18i along c. Depending on the polarisation, it reflects 47% along a, 50% along b and 49% along c, a contrast of 3 points.", "The absorption of a small sphere of it in water has no strong, clear peak between 0.5 and 5 eV, but rises to 41 μm² per μm³ by 5 eV. The sphere's plasmon needs ε₁ near −3.5 and a small ε₂.", "From 0.43 eV to 1.98 eV, ε₁ is negative for one polarisation and positive for another, and that is the widest of several such stretches. But to count as hyperbolic it has to be larger in size than ε₂ in both, and no such range is 0.05 eV wide. Within that stretch it comes nearest at 1.40 eV, where ε is −11 + 23i along a, −0.26 + 21i along b and 6.7 + 21i along c."]}, "run_times": {"this_property": ["r²SCAN single point with independent-particle optics (10 atoms, 320 k-points, 160-point k-mesh for the optics, 183 bands, k·p interpolation between the k-points): 2.6 min on 4 vCPUs (AMD EPYC)."]}}